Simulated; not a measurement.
{"formula": "Tl3CeBr2Cl6", "space_group": "P2/m", "property": "spin–orbit splittings at the band edges", "method": {"name": "r²SCAN with spin–orbit coupling", "program": "dft", "known_error": "In our tests on 11 semiconductors with no atom heavier than tellurium, r²SCAN's split-off energies were typically 5% under the measured ones (in Carrier and Wei, arXiv:cond-mat/0403409), while its gaps are usually too narrow, and its spin splittings have had only one test against measurement (Sakano et al., arXiv:1205.3005)."}, "notes": ["The bands, and so the gap, were made self-consistent with spin–orbit coupling, with no atom moved.", "The crystal has an inversion, which with time reversal keeps every level twofold, so no band's spins are split.", "Coordinates of k are in the reciprocal axes of the conventional cell."], "caution": "The crystal's structure or ground state is in some doubt; see the notes after the results.", "structure": {"cell": {"a": 6.18, "b": 8.022, "c": 16.165, "beta": 90.36}, "sites": [["Tl", "1a", 0, 0, 0], ["Tl", "1f", 0, 0.5, 0.5], ["Tl", "4o", 0.4366, 0.231, 0.7469], ["Ce", "1e", 0.5, 0.5, 0], ["Ce", "1g", 0.5, 0, 0.5], ["Br", "2m", 0.2025, 0, 0.1363], ["Br", "2n", 0.1418, 0.5, 0.6955], ["Cl", "2m", 0.1998, 0, 0.6146], ["Cl", "2n", 0.2964, 0.5, 0.1394], ["Cl", "4o", 0.25, 0.2642, 0.9342], ["Cl", "4o", 0.3058, 0.2359, 0.4136]], "relaxed_in": "r²SCAN+rVV10", "starting_structure": "a calculated one from the Alexandria database"}, "values": {"r²SCAN_gap_without_the_coupling_eV": 0.24, "r²SCAN_gap_with_the_coupling_eV": 0.18, "valence_top_at": "zone-boundary point k = (0, 0.5, 0.5)", "conduction_bottom_at": "zone-boundary point k = (0, 0.5, 0)", "valence_spin_splitting_meV": 0, "valence_spin_splitting_coefficient_α_eV_Å": 0, "conduction_spin_splitting_meV": 0, "conduction_spin_splitting_coefficient_α_eV_Å": 0}, "ground_state": {"method": "r²SCAN+rVV10", "program": "dft", "energy_above_hull_meV_per_atom": 81, "magnetic_order": "none"}, "notes_on_the_results": {"notes": ["Without the coupling, neither edge is a threefold level that lies clear of the other bands, so no split-off energy is given.", "The remaining notes are on the crystal's structure and ground state.", "The crystal's relaxation began in space group C2/m with 12 atoms in the primitive cell, and didn't keep that symmetry.", "In r²SCAN+rVV10, a gap as narrow as this crystal's is often half the real one, or less."]}, "run_times": {"this_property": ["r²SCAN single point (24 atoms, 12 k-points): 33 s on 4 vCPUs (Intel Xeon).", "r²SCAN single point (24 atoms, 48 k-points): 19 s on 16 vCPUs (Intel Xeon).", "r²SCAN single point with band energies, 2 runs (24 atoms, 36 k-points): 35 s (bands at 31 k-points) and 52 s (bands at 82 k-points) on 16 vCPUs (Intel Xeon).", "r²SCAN+SOC single point with band energies (24 atoms, 24 k-points, with a search for the band edges over many further k-points): 66 s on 16 vCPUs (Intel Xeon).", "Together these used 48 vCPU-minutes."]}}